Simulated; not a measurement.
{"formula": "La2Pd3CuAs4", "space_group": "P-4m2", "property": "plasma frequency and Fermi velocity", "method": {"name": "r²SCAN", "program": "The DFT code and BoltzTraP2 26.3.1", "known_error": "In our tests on 28 metals, its plasma frequencies missed the measured ones by 13% in the median and were mostly too high, most of all in the magnets Fe and FeSn, at 1.7 and 2.6 times the measured."}, "notes": ["BoltzTraP2 interpolated the bands from 1680 irreducible k-points. The sums over the Fermi surface are at 300 K, without spin–orbit coupling. The plasma frequency is Drude's, unscreened. All electrons are taken to have one mean free path λ, which isn't calculated. Correlations that make electrons heavier are left out."], "values": {"plasma_frequency_eV": 3.51, "rms_fermi_velocity_1e5_m_per_s": 5.39, "resistivity_times_mean_free_path_1e-16_ohm_m2": 23.1, "lowest_plasma_frequency_eV": 2.54, "highest_plasma_frequency_eV": 3.9, "resistivity_times_mean_free_path_along_best_axis_1e-16_ohm_m2": 18.8, "resistivity_times_mean_free_path_along_worst_axis_1e-16_ohm_m2": 43.0}, "structure": {"cell": {"a": 4.445, "c": 9.855}, "sites": [["La", "2g", 0, 0.5, 0.2496], ["Pd", "1a", 0, 0, 0], ["Pd", "2g", 0, 0.5, 0.6183], ["Cu", "1b", 0.5, 0.5, 0], ["As", "1c", 0.5, 0.5, 0.5], ["As", "1d", 0, 0, 0.5], ["As", "2g", 0, 0.5, 0.8713]], "relaxed_in": "r²SCAN", "starting_structure": "a calculated one from the Alexandria database"}, "ground_state": {"method": "r²SCAN", "program": "dft", "energy_above_hull_meV_per_atom": 20, "magnetic_order": "none"}, "notes_on_the_results": {"notes": ["The plasma frequency is 3.90 eV in the ab plane and 2.54 along c, with a root mean square of 3.51. On their own k-mesh, these sums have 0.32 states per eV and atom at the Fermi level.", "The resistivity times λ is 18.8 × 10⁻¹⁶ Ω m² in the ab plane and 43.0 along c, with a harmonic mean of 23.1."]}, "run_times": {"this_property": ["r²SCAN single point with band energies (10 atoms, 256 k-points, bands at 50 k-points): 28 s on 4 vCPUs (AMD EPYC).", "r²SCAN single point with band energies, 9 runs (10 atoms, 256 k-points): from 18 s (bands at 126 k-points) to 48 s (bands at 840 k-points) on 16 vCPUs (AMD EPYC), summing to 5.2 min.", "BoltzTraP2, band interpolation and Boltzmann transport, 5 runs (10 atoms, 6 bands): from 4 s (50 irreducible k-points) to 29 s (1,680 irreducible k-points) on 4 vCPUs (AMD EPYC), summing to 53 s.", "Together these used 89 vCPU-minutes."]}}